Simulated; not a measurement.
{"material": "amorphous Hf₅₉Al₄₁ oxide", "family": "amorphous high-κ oxides", "design": {"base": "Al", "second": "Hf", "second_percent": 59, "third": null, "third_percent": 0, "fourth": null, "fourth_percent": 0, "nitrogen": 0}, "nominal_atomic_percent": {"Al": 14.67, "Hf": 21.11, "O": 64.22}, "method": "One cell of this glass, which learned potentials quenched from the melt and DFT then relaxed. One cell's values scatter about the glass's. Springs kept the hot anions from pairing. So fast a quench leaves more disorder than a real glass has, and the composition may really crystallise or unmix. VASP then calculated the cells in r²SCAN+rVV10 at one k-point, without spin. A cell counts as relaxed if no force is over 0.15 eV/Å. A learned potential proposes how the ions follow a strain or a field, and directions in which it slides are pinned. That can leave one cell's modulus a fifth too high. The moduli are Voigt's averages, an upper bound. Neighbours are counted within 1.32 times the cation's usual distance to its three nearest anions, and their means are over the cations. The mean bond length averages each kind of bond's median. The formation energy is from the elements' crystals and molecules, whose runs had their own cutoff and k-meshes, with no correction. The electrons' responses are plain r²SCAN's. The spectrum is of independent electrons on a finer mesh, with the empty bands raised by HSE06's shift. Tauc's line is fitted where α is 30,000 to 200,000 per cm, and no gap is given where it ends well below the cells' lowest transitions. The index is at 633 nm, from ε∞ in a finite field, with that spectrum's dispersion.", "check_against_measurements": {"summary": "Against measurements on dense films and bulk glasses of oxides and oxynitrides, this method's mean error, and its root-mean-square error in a change, were: density 1% low and 5% (45 cases); Young's modulus 18% low and 21% (29 cases); index 1% high and 3% (34 cases); dielectric constant κ 3% low and 37% (76 cases); Tauc gap 13% low and 23% (31 cases, and 1 with no value). Over amorphous materials of all sorts, they were 1% high and 2% for 50 bond lengths, and 1% high and 13% for 53 coordination numbers. No formation energy or thermal conductivity was compared.", "properties": {"density": {"bar": "met", "least_change_taken_as_resolved": "12%"}, "Young's modulus": {"bar": "missed, with an error in a change of 21% (23% among films), against a bar of 11% and 64% for predicting no change", "least_change_taken_as_resolved": "26%"}, "refractive index": {"bar": "missed, with an error in a change of 4.1% among films, against a bar of 3.5% and 19% for predicting no change", "least_change_taken_as_resolved": "7%"}, "dielectric constant κ": {"bar": "missed, with an error in a change of 37% (45% among films), against a bar of 15% and 90% for predicting no change", "least_change_taken_as_resolved": "57%"}, "Tauc gap": {"bar": "missed, with an error in a change of 23%, against a bar of 9% and 39% for predicting no change", "least_change_taken_as_resolved": "26%"}, "mean bond length": {"bar": "missed, with an error in a change of 2.7% among films, against a bar of 2% and 22% for predicting no change", "least_change_taken_as_resolved": "4%"}, "mean coordination number": {"bar": "missed, with an error in a change of 13% (15% among films), against a bar of 10% and 69% for predicting no change", "least_change_taken_as_resolved": "17%"}}}, "atoms_in_the_cell": {"Al": 16, "Hf": 21, "O": 66}, "density_g_per_cm3": 7.462, "youngs_modulus_gpa": 148.421, "mean_coordination": 5.811, "mean_bond_length_angstrom": 2.008, "formation_energy_ev_per_atom": -3.518, "bulk_modulus_gpa": 142.906, "shear_modulus_gpa": 55.928, "failures": [], "structure_from_the_learned_potential": {"cubic_cell_side_angstrom": 10.547, "positions_angstrom": {"Al": [[6.725, 7.849, 8.327], [1.367, 3.062, 9.874], [3.664, 0.995, 5.391], [2.996, 6.845, 2.852], [7.829, 8.856, 4.906], [0.617, 5.412, 1.381], [0.835, 0.934, 3.054], [4.936, 8.874, 6.185], [5.986, 0.3, 4.173], [9.237, 3.006, 0.956], [1.1, 6.218, 5.435], [2.945, 4.201, 4.631], [3.873, 4.749, 10.185], [7.331, 3.364, 4.682], [2.997, 2.916, 1.972], [5.442, 4.749, 2.55]], "Hf": [[8.983, 7.672, 10.35], [8.783, 2.456, 7.715], [6.678, 4.755, 9.605], [8.632, 6.523, 3.079], [9.576, 0.672, 5.216], [5.189, 2.95, 6.998], [3.012, 10.371, 8.37], [10.461, 4.03, 3.842], [6.425, 2.195, 1.349], [10.274, 8.233, 7.237], [0.591, 8.68, 3.619], [3.893, 6.051, 7.481], [0.758, 5.448, 8.458], [6.575, 0.121, 9.007], [7.929, 5.719, 6.539], [3.901, 10.479, 1.952], [5.985, 7.307, 1.089], [0.151, 0.219, 9.693], [2.896, 7.85, 10.37], [8.29, 10.267, 1.898], [1.615, 2.701, 6.916]], "O": [[10.431, 3.592, 7.979], [10.364, 10.261, 2.321], [0.142, 7.301, 9.215], [7.897, 0.092, 4.093], [2.098, 6.458, 1.343], [7.695, 7.078, 5.095], [8.589, 4.661, 4.584], [3.531, 8.357, 8.563], [6.068, 9.223, 4.873], [8.923, 0.737, 8.716], [7.748, 3.287, 0.021], [3.954, 3.894, 3.171], [2.237, 1.264, 2.158], [9.107, 8.465, 3.652], [2.577, 5.987, 4.325], [10.027, 6.094, 6.737], [4.941, 6.293, 10.208], [1.951, 6.336, 7.027], [10.292, 2.064, 3.816], [0.425, 4.636, 10.337], [9.004, 9.473, 6.16], [4.661, 0.336, 9.316], [7.673, 8.233, 1.735], [1.658, 1.477, 8.91], [4.097, 0.138, 3.879], [2.183, 3.906, 8.398], [8.023, 4.357, 8.133], [0.059, 6.189, 3.836], [6.267, 6.241, 7.831], [9.381, 9.587, 0.143], [5.458, 1.595, 5.376], [0.782, 8.019, 5.505], [4.412, 8.693, 0.977], [7.57, 6.241, 10.487], [8.274, 2.227, 5.719], [0.882, 10.459, 4.545], [8.439, 1.779, 1.98], [4.631, 6.417, 2.435], [2.539, 2.329, 4.95], [3.815, 4.369, 6.22], [9.955, 6.868, 1.407], [6.482, 4.216, 5.963], [3.601, 10.008, 6.375], [6.107, 0.227, 2.403], [3.494, 1.744, 7.165], [1.145, 4.286, 5.481], [4.481, 7.243, 6.125], [2.705, 5.989, 9.394], [7.123, 0.567, 0.271], [2.443, 8.561, 2.874], [0.026, 2.093, 0.183], [10.525, 1.522, 6.701], [5.411, 4.109, 0.786], [6.656, 1.977, 8.053], [2.022, 9.705, 10.361], [6.156, 9.249, 7.462], [6.502, 3.27, 3.137], [1.449, 3.986, 2.534], [6.902, 5.816, 2.436], [4.432, 1.778, 1.394], [8.45, 7.607, 8.067], [4.844, 4.194, 8.685], [0.795, 9.713, 8.038], [9.556, 4.433, 2.015], [6.81, 8.611, 9.888], [2.795, 3.516, 0.319]]}}, "structure_relaxed_by_dft": {"cubic_cell_side_angstrom": 10.523, "positions_angstrom": {"Al": [[6.704, 7.818, 8.312], [1.348, 3.064, 9.835], [3.646, 0.987, 5.373], [3.006, 6.844, 2.862], [7.81, 8.853, 4.903], [0.619, 5.408, 1.408], [0.816, 0.921, 3.032], [4.921, 8.84, 6.158], [5.968, 0.309, 4.155], [9.222, 3.01, 0.957], [1.087, 6.213, 5.425], [2.928, 4.192, 4.613], [3.85, 4.726, 10.145], [7.306, 3.359, 4.686], [2.989, 2.899, 1.962], [5.429, 4.725, 2.549]], "Hf": [[8.959, 7.644, 10.328], [8.769, 2.448, 7.721], [6.661, 4.735, 9.566], [8.596, 6.509, 3.091], [9.557, 0.667, 5.214], [5.167, 2.944, 6.975], [3.013, 10.346, 8.348], [10.427, 4.01, 3.851], [6.406, 2.186, 1.335], [10.262, 8.22, 7.207], [0.58, 8.628, 3.55], [3.878, 6.053, 7.467], [0.751, 5.444, 8.446], [6.588, 0.114, 8.971], [7.907, 5.72, 6.53], [3.877, 10.444, 1.935], [5.976, 7.278, 1.094], [0.173, 0.21, 9.707], [2.921, 7.814, 10.352], [8.256, 10.238, 1.886], [1.621, 2.698, 6.907]], "O": [[10.433, 3.558, 8.039], [10.362, 10.215, 2.263], [0.134, 7.294, 9.188], [7.877, 0.113, 4.092], [2.099, 6.456, 1.358], [7.685, 7.073, 5.074], [8.565, 4.658, 4.583], [3.536, 8.321, 8.529], [6.053, 9.206, 4.857], [8.907, 0.723, 8.705], [7.745, 3.271, 0.001], [3.945, 3.877, 3.161], [2.225, 1.259, 2.152], [9.073, 8.476, 3.645], [2.558, 5.976, 4.316], [10.018, 6.069, 6.711], [4.896, 6.293, 10.187], [1.935, 6.355, 7.014], [10.251, 2.052, 3.793], [0.422, 4.644, 10.334], [8.967, 9.459, 6.176], [4.667, 0.334, 9.282], [7.66, 8.2, 1.732], [1.666, 1.473, 8.894], [4.09, 0.15, 3.864], [2.2, 3.914, 8.377], [8.028, 4.363, 8.104], [0.059, 6.184, 3.815], [6.224, 6.214, 7.829], [9.344, 9.556, 0.126], [5.45, 1.592, 5.37], [0.758, 8.011, 5.463], [4.43, 8.677, 0.971], [7.541, 6.217, 10.46], [8.26, 2.238, 5.721], [0.844, 10.413, 4.509], [8.424, 1.767, 1.959], [4.628, 6.397, 2.445], [2.524, 2.327, 4.937], [3.789, 4.356, 6.205], [9.943, 6.876, 1.424], [6.45, 4.218, 5.953], [3.591, 9.976, 6.357], [6.099, 0.224, 2.39], [3.48, 1.725, 7.147], [1.131, 4.284, 5.482], [4.482, 7.204, 6.079], [2.682, 5.979, 9.376], [7.099, 0.556, 0.265], [2.473, 8.566, 2.86], [0.035, 2.09, 0.193], [10.497, 1.536, 6.691], [5.404, 4.103, 0.774], [6.645, 1.992, 8.047], [2.047, 9.686, 10.353], [6.138, 9.214, 7.439], [6.488, 3.247, 3.135], [1.446, 3.983, 2.54], [6.889, 5.784, 2.427], [4.416, 1.776, 1.382], [8.419, 7.54, 8.018], [4.828, 4.18, 8.66], [0.801, 9.695, 8.028], [9.53, 4.434, 2.024], [6.825, 8.586, 9.86], [2.776, 3.511, 0.318]]}}, "run_times": ["melt and quench on the learned potential PET-MAD-S 1.6 (with VASP's single points, to correct its pressure), 4 runs (98 atoms): 2,858 to 3,148 s each on 4 vCPUs (Intel Xeon).", "r²SCAN+rVV10 relaxation in VASP, 6 runs (98 to 103 atoms): 214 to 661 s each on 16 vCPUs (AMD EPYC, Intel Xeon).", "r²SCAN response to a field in VASP, 4 runs (98 to 103 atoms): 679 to 1,653 s each on 16 vCPUs (AMD EPYC).", "r²SCAN+rVV10 force constants in VASP, 4 runs (98 to 103 atoms): 515 to 835 s each on 16 vCPUs (AMD EPYC, Intel Xeon).", "r²SCAN+rVV10 elastic constants in VASP, 6 runs (98 to 103 atoms): 695 to 1,142 s each on 16 vCPUs (AMD EPYC, Intel Xeon).", "HSE06 levels in VASP, 4 runs (98 to 103 atoms): 125 to 181 s each on 16 vCPUs (AMD EPYC, Intel Xeon).", "r²SCAN optical spectrum in VASP, 4 runs (98 to 103 atoms): 430 to 606 s each on 16 vCPUs (AMD EPYC).", "melt and quench on the learned potential PET-MAD-S 1.6, 2 runs (103 atoms): 4,311 to 4,903 s each on 4 vCPUs (Intel Xeon)."]}